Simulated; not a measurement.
{"formula": "YCo4Al8", "space_group": "I4/mmm", "property": "plasma frequency and Fermi velocity", "method": {"name": "r²SCAN", "program": "The DFT code and BoltzTraP2 26.3.1", "known_error": "In our tests on 28 metals, its plasma frequencies missed the measured ones by 13% in the median and were mostly too high, most of all in the magnets Fe and FeSn, at 1.7 and 2.6 times the measured."}, "notes": ["BoltzTraP2 interpolated the bands from 285 irreducible k-points. The sums over the Fermi surface are at 300 K, without spin–orbit coupling. The plasma frequency is Drude's, unscreened. All electrons are taken to have one mean free path λ, which isn't calculated. Correlations that make electrons heavier are left out.", "These are the figures of the magnetic order that is given, and can change much with that order.", "The remaining notes are on the crystal's structure and ground state.", "r²SCAN puts the magnetic metals Cr, Fe and Co too low in energy beside many of their compounds, so one that has been made can seem unstable, most of all where that element is among its competing phases.", "r²SCAN can give a metal moments that are too large, or that the real one lacks, and can choose the wrong order."], "caution": "The crystal's structure or ground state is in some doubt; see the notes after the results.", "values": {"plasma_frequency_eV": 3.25, "rms_fermi_velocity_1e5_m_per_s": 4.15, "resistivity_times_mean_free_path_1e-16_ohm_m2": 23.8, "lowest_plasma_frequency_eV": 2.61, "highest_plasma_frequency_eV": 3.52, "resistivity_times_mean_free_path_along_best_axis_1e-16_ohm_m2": 20.6, "resistivity_times_mean_free_path_along_worst_axis_1e-16_ohm_m2": 34.7, "spin_polarisation_of_current_percent": 66}, "structure": {"cell": {"a": 8.576, "c": 4.983}, "sites": [["Y", "2a", 0, 0, 0], ["Co", "8f", 0.25, 0.25, 0.25], ["Al", "8i", 0.3433, 0, 0], ["Al", "8j", 0.2793, 0.5, 0]], "relaxed_in": "r²SCAN", "starting_structure": "a calculated one from the Alexandria database"}, "ground_state": {"method": "r²SCAN", "program": "dft", "energy_above_hull_meV_per_atom": 47, "magnetic_order": "ferromagnetic", "kind_of_order_is_decided_in_this_method": false}, "notes_on_the_results": {"notes": ["The plasma frequency is 3.52 eV in the ab plane and 2.61 along c, with a root mean square of 3.25.", "The resistivity times λ is 20.6 × 10⁻¹⁶ Ω m² in the ab plane and 34.7 along c, with a harmonic mean of 23.8.", "The mean plasma frequency is 2.96 eV for the majority spin and 1.34 eV for the minority spin, which add in squares. In these sums the two spins have 0.14 and 0.19 states per eV and atom, with root-mean-square velocities of 5.86 and 2.24 × 10⁵ m/s. With one relaxation time, the current's spin polarisation is 66%, in favour of the majority spin.", "The remaining notes are on the crystal's structure and ground state.", "The magnetic order is undecided, since the lowest states are too close to rank with confidence."]}, "run_times": {"this_property": ["r²SCAN single point with band energies, 5 runs (13 atoms, 648 k-points, spin-polarised): from 19 s (bands at 51 k-points) to 34 s (bands at 320 k-points) on 16 vCPUs (AMD EPYC), summing to 2.4 min.", "BoltzTraP2, band interpolation and Boltzmann transport, 3 runs (13 atoms): from 7 s (13 bands, 51 irreducible k-points) to 8 s (13 bands, 285 irreducible k-points) on 4 vCPUs (AMD EPYC), summing to 22 s.", "Together these used 40 vCPU-minutes."]}}